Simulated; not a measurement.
{"formula": "Sr2YMn2GaO7", "space_group": "Ima2", "property": "refractive index and optical absorption", "method": {"name": "r²SCAN+U by independent particles, moved to HSE06's gap, without excitons, local fields, phonons or spin–orbit coupling", "program": "dft", "known_error": "We have no test on magnets, and in our tests on 54 other crystals with direct gaps over 1.2 eV, it missed the refractive index measured below the gap by 3% on average."}, "notes": ["In a magnet one shift for all transitions is crude, and those within an ion's own shell, which colour many such crystals, are missing.", "The onsets share the error of HSE06's gap. In our tests on eight chalcogenides of divalent manganese, HSE06 missed the measured gap by 0.3 eV on average, and was about 1 eV too narrow in the one oxide.", "The remaining notes are on the crystal's structure and ground state.", "In our tests on oxides of divalent Mn or Ni, the gap in r²SCAN with a U was mostly too narrow, by up to 1.8 eV.", "r²SCAN+U can choose the wrong magnetic order, or give one to a crystal that really has none."], "structure": {"cell": {"a": 22.197, "b": 5.823, "c": 5.645}, "sites": [["Sr", "8c", 0.1531, 0.0283, 0], ["Y", "4a", 0, 0, 0.0041], ["Mn", "8c", 0.0808, 0.5039, 0.01], ["Ga", "4b", 0.25, 0.5764, 0.9761], ["O", "4b", 0.25, 0.6449, 0.6474], ["O", "8c", 0.0638, 0.2083, 0.2234], ["O", "8c", 0.0701, 0.7014, 0.3095], ["O", "8c", 0.1774, 0.0578, 0.5368]], "relaxed_in": "r²SCAN+U (U = 1.7 eV on Mn)", "starting_structure": "a calculated one from the Materials Project"}, "values": {"refractive_index_at_long_wavelengths": 1.93, "electronic_permittivity": 3.72, "refractive_index_at_589_nm": 1.98, "refractive_index_at_589_nm_by_polarisation": {"along a": 2.01, "along b": 1.96, "along c": 1.95}, "birefringence_at_long_wavelengths": 0.053, "birefringence_at_589_nm": 0.063, "abbe_number": null, "onset_of_direct_absorption_at_1_per_μm_eV": 3.57, "onset_above_band_gap_eV": 1.39, "onset_of_direct_absorption_at_10_per_μm_eV": 4.79, "direct_absorption_at_589_nm_per_μm": 0, "efficiency_of_an_ideal_solar_cell_0.5_μm_thick_by_direct_absorption_percent": 2.6}, "ground_state": {"method": "r²SCAN+U", "program": "dft", "energy_above_hull_meV_per_atom": 43, "magnetic_order": "antiferromagnetic"}, "notes_on_the_results": {"notes": ["Every transition is moved up by 0.88 eV, which makes the least direct gap 2.28 eV, as in HSE06. The band gap in HSE06 is 2.18 eV, and without phonons nothing is absorbed between the two.", "The transition across r²SCAN+U's least direct gap is forbidden or nearly so: its Kane energy 2|p|²/m is under 0.01 eV. The first transition at that point whose mean Kane energy is 1 eV or more lies 1.62 eV higher.", "Direct absorption that is under 1 per μm, but can still matter in a thick piece, begins at the least direct gap of 2.28 eV.", "Some polarisation reaches 1 per μm at 3.48 eV, and at 3.82 eV all of them do, a spread of 0.33 eV. By axis, it is first reached at 3.82 eV along a, 3.50 eV along b and 3.48 eV along c.", "The mean index rises by 0.0403 from 656 to 486 nm, for an Abbe number of 24.2, which doesn't count, since the crystal absorbs at or near those wavelengths.", "Sunlight (AM1.5G) offers 11.0 mA/cm² above the band gap of 2.18 eV, of which a film 500 nm thick on a mirror, with no reflection at its front, absorbs 1.5 by direct transitions. With only the radiative loss of a perfect absorber with that gap, a film's efficiency would be 2.6%."]}, "run_times": {"this_property": ["HSE06 single point with band energies (52 atoms, 12 k-points, bands at 8 k-points, spin-polarised): 3.2 min on 32 vCPUs (AMD EPYC).", "r²SCAN+U single point with independent-particle optics (52 atoms, 60 k-points, 30-point k-mesh for the optics, 487 bands, k·p interpolation between the k-points, spin-polarised): 7.3 min on 16 vCPUs (AMD EPYC).", "r²SCAN+U single point with independent-particle optics (52 atoms, 60 k-points, 1 k-point for the optics, 166 empty bands, spin-polarised): 6.6 min on 16 vCPUs (AMD EPYC).", "Together these used 5.4 vCPU-hours."]}}